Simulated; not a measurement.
{"film": "amorphous InGaZnO₄ of low density (4.75 g/cm³)", "defect": "an oxygen vacancy", "method": "Plane-wave PAW DFT in VASP 6.6.1, with the potentials In_d, Ga_d_GW, Zn, O and H, at 450 eV, in a periodic amorphous cell of about 72 metal atoms, made self-consistent at the one k-point (¼, ¼, ¼). Each run begins with a rough one in PBEsol, which in a charged cell gives a BRMIX warning, as it starts from neutral atoms. Every run is a single point at a structure that r²SCAN relaxed in our DFT code, in a cell that a learned potential had quenched. A defect's structure is a minimum from a search about one site. It needn't be the lowest there, nor its charge the stable one. The cell has one defect for about 100 O, and a uniform background cancels any charge. Its O are matched to the perfect film's by the least movement, which also names any vacant site, and a distance from the defect is from the nearest of that site and its H. r²SCAN and LAK are meta-GGAs, and HSE06 is a screened hybrid. A shift is a core electron's binding energy, as XPS sees it, less its element's mean in the perfect cell. An initial-state shift has no hole, and is that of the depth of r²SCAN's 1s level, for the metals too. A shift with the hole comes from the cost in total energy of taking an electron from one atom's O 1s, In 3d, Ga 2p or Zn 2p shell and out of the cell, while the valence electrons relax, without spin, and the atoms and the other core electrons are held. That cost less the 1s level's depth is set against its mean over eight O, or two atoms of that metal, drawn at random from the perfect cell, and the difference is added to the initial-state shift. A defect's cell is aligned with the perfect one on the levels of the half of the atoms that lie furthest from the defect. The atoms described are any hydroxyl's O, the nearest metal to any H on metal and, where electrons are trapped, the nearby metal or pair of metals whose spheres gain most s electrons in r²SCAN. Beside an H, those must also match the metals that hold the electrons in our DFT code. If that leaves no O or no metal, the most changed one is added, which is that within 4 Å whose 1s level the defect moves most, up or down. In, Ga and Zn count as bonded to O within 2.65, 2.35 and 2.5 Å, and to H within 2.45, 2.2 and 2.25, and H to O within 1.3.", "film's_making": "The film is modelled by 8 cubic, periodic and stoichiometric cells of 168 atoms, with no surface and no hydrogen of their own. A learned potential cooled each from a melt, at 10 K/ps from 1,900 to 700 K, in a swollen box that it then released, which left it less dense, with wider voids. r²SCAN relaxed the cells to zero pressure, though a cube keeps a shear stress of about 1 GPa, and aged them: it put a vacancy (neutral, and +2) or a proton at each O, or a hydride beside each metal atom, relaxed, undid that and relaxed again, and kept any form that was over 0.04 eV lower with no O–O or metal–metal bond. A wider search can still find lower ones. A sputtered or ALD film isn't made so, and its structure may differ.", "known_errors": "An initial-state shift can have the wrong sign beside a defect: in our first 450 or so defects, r²SCAN's hole added 0.4 to 1.0 eV at a hydroxyl, and took 0.3 to 1.0 eV from a metal with trapped electrons, 0.2 ± 0.1 from a hydride's metal and 0.1 ± 0.2 from an O beside a vacancy. Beside a charged defect that was alone, with no free carriers, the shifts would be roughly 0.2 eV higher for each positive charge and lower for each negative one, which can be 100% of them, and that isn't added. The few drawn atoms leave the zero of the shifts with a hole unsure by about 0.04 eV, or 8% of a shift of 0.5 eV. In five defects' cells, a cutoff of 600 eV or four k-points moved r²SCAN's shifts by at most 0.01 eV, or 2% of their mean size. Between gases, such shifts were within about 5% of those of PySCF with all electrons, though each metal had only two or three gases. No larger cell was tried, and no second code has repeated a film.", "lab_check": "Against hydroxyls' measured O 1s shifts in eight crystalline hydroxides and oxyhydroxides, r²SCAN's were 14% (0.16 eV) off on average, mostly too small, which passes our bar of 25%. LAK's and HSE06's were 12% off. In amorphous InGaZnO₄, ZnGa₂O₄ and ZnAl₂O₄, seven separations of O 1s from a metal's line, less the same in that metal's own oxide, were 92% (0.23 eV) off in r²SCAN, which misses that bar, though the sources themselves scatter by 0.1 to 0.3 eV. The shifts of metal–metal bonds in GaSe and InSe had the right sign and were 33% too small, but are too few for a test. No shift at a vacancy or a hydride was checked.", "series": "XPS shifts: oxygen vacancies in amorphous InGaZnO₄ of low density (4.75 g/cm³)", "cell": {"name": "cell 3, site 133", "atoms_with_no_defect": "In24 Ga24 Zn24 O96", "side_Å": 13.65, "film's_density_g/cm³": 4.75}, "charge": "0", "metals_about_the_vacant_site_in_the_perfect_film": "Ga2Zn", "atoms_within_4_Å_of_the_defect_or_described_below,_by_their_numbers_in_this_cell,_xyz_in_Å": "the vacant site: 0.00 0.00 0.00; Zn 62: 0.98 -0.55 -0.73; Ga 40: 0.30 1.07 1.18; Ga 33: -1.05 -1.25 0.57; O 107: -1.25 2.02 1.28; O 154: 0.26 -1.72 -2.11; O 129: 0.09 -2.68 0.88; O 153: -2.32 -1.48 -0.78; O 161: 0.71 0.16 2.80; O 158: 2.79 -0.13 -0.85; O 72: -1.96 -0.71 2.08; O 132: 1.77 2.20 0.86; Ga 37: -1.56 -2.09 -2.34; In 12: -3.08 1.10 2.00; In 2: 3.61 1.18 0.55", "atoms": [{"line": "O 1s of atom 72", "is": "the most changed O within 4 Å", "neighbours_(and_how_many_O_each_metal_has)": "Ga at 1.84 Å (3 O), In at 2.12 Å (5 O), In at 2.13 Å (6 O)", "from_the_defect_Å": 2.94, "in_the_perfect_film": "Ga at 1.84 Å (4 O), In at 2.12 Å (5 O), In at 2.13 Å (6 O)", "moved_from_there_Å": 0.04, "initial-state_shift_in_r²SCAN_eV": 0.02, "of_which_the_change_from_the_perfect_film_eV": 0.16, "shift_with_the_hole_eV": {"r²SCAN": -0.11, "LAK": -0.13, "HSE06": -0.11}}, {"line": "Zn 2p of atom 62", "is": "a metal with a share of the trapped electrons", "neighbours": "O at 1.87 and 1.95 Å; nearest metal Ga at 2.51 Å", "from_the_defect_Å": 1.34, "in_the_perfect_film": "O at 1.84, 1.90 and 1.91 Å; nearest metal Ga at 2.98 Å", "moved_from_there_Å": 0.56, "s_electrons_gained_in_r²SCAN": 0.06, "initial-state_shift_in_r²SCAN_eV": 1.27, "of_which_the_change_from_the_perfect_film_eV": 1.08, "shift_with_the_hole_eV": {"r²SCAN": 0.5, "LAK": 0.48, "HSE06": 0.47}}, {"line": "Ga 2p of atom 40", "is": "a metal with a share of the trapped electrons", "neighbours": "O at 1.82, 1.88 and 1.90 Å; nearest metal Zn at 2.59 Å", "from_the_defect_Å": 1.62, "in_the_perfect_film": "O at 1.81, 1.83, 1.85 and 1.88 Å; nearest metal Ga at 3.05 Å", "moved_from_there_Å": 0.22, "s_electrons_gained_in_r²SCAN": 0.05, "initial-state_shift_in_r²SCAN_eV": 0.18, "of_which_the_change_from_the_perfect_film_eV": 0.53, "shift_with_the_hole_eV": {"r²SCAN": -0.32, "LAK": -0.33, "HSE06": -0.33}}], "other_atoms_within_4_Å": {"columns": "the atom (and its neighbours), its distance from the defect in Å, its initial-state shift in r²SCAN, and the change in that from the perfect film, in eV", "rows": ["Ga 33 (3 O, was 4 O) 1.73 0.37 0.63", "O 107 (InGa2) 2.70 -0.47 0.07", "O 154 (Ga2Zn) 2.74 0.19 0.06", "O 129 (In2Ga) 2.82 -0.06 0.14", "O 153 (Ga2Zn) 2.86 0.34 0.13", "O 161 (InGa2) 2.89 -0.03 0.03", "O 158 (InZn2) 2.92 -0.23 0.04", "O 132 (In2Ga) 2.94 0.09 -0.05", "Ga 37 (4 O) 3.51 0.08 0.08", "In 12 (6 O) 3.83 -0.08 0.05", "In 2 (6 O) 3.84 0.09 -0.02"]}, "initial-state_shifts_in_r²SCAN_of_the_cell's_95_O": {"mean_change_from_the_perfect_film_of_the_8_within_4_Å_eV": 0.07, "greatest_eV": {"here": 0.83, "at_the_same_sites_in_the_perfect_film": 0.85}, "number_over_+0.8_eV": {"here": 1, "at_the_same_sites_in_the_perfect_film": 1}}, "mean_seconds_for_one_hole_on_16_vCPUs,_with_the_last_two_starting_from_r²SCAN's_orbitals": {"the start in PBEsol": 350, "r²SCAN": 664, "LAK": 948, "HSE06": 3214}, "run_times": ["r²SCAN ground state, with core levels and field gradients, in VASP, 2 runs (167 to 168 atoms): 677 to 928 s each on 16 vCPUs (Intel Xeon).", "single points with a core hole in r²SCAN, then LAK, then HSE06, in VASP, 3 runs (167 atoms): 2,964 to 7,113 s each on 16 vCPUs (AMD EPYC, Intel Xeon).", "LAK ground state, with core levels and field gradients, in VASP (167 atoms): 1,272 s on 16 vCPUs (Intel Xeon).", "HSE06 ground state, with core levels and field gradients, in VASP (167 atoms): 3,386 s on 16 vCPUs (AMD EPYC)."]}